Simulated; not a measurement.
{"material": "amorphous Al₀.₅Mg₀.₅O₁.₀₇N₀.₁₂ on 4H-SiC", "family": "amorphous insulators on GaN and silicon carbide", "design": {"channel": "4H-SiC", "host": "Al", "guest": "Mg", "share": 0.5, "nitrogen": 0.1}, "what": "one periodic stack of amorphous Al₀.₅Mg₀.₅O₁.₀₇N₀.₁₂ and 4H-SiC(0001), with two interfaces", "formula": "Al28Mg28C120H24N8O70Si120", "method": "Quenched from the melt with the learned potential PET-MAD, and partly relaxed in r²SCAN with the channel's inner planes held. The barriers use this stack's line-up, HSE06 edges for the channel, and dielectric-dependent PBE0 edges for the vibrating glass. The channel is two mirrored halves, whose backs are capped with hydrogen and face each other across a gap.", "check_against_measurements": {"summary": "Barriers for holes were compared with 18 photoemission values from three groups, mostly of simple oxides on GaN. A change of insulator within one group's values was 0.63 eV off, against 1.03 eV for predicting no change, but among the metal oxides alone it was hardly better than predicting no change. Barriers for electrons failed the same check (1.6 eV off, no better than no change), and oxynitrides, the interface's own dipole and the other properties are unchecked.", "properties": {"barrier for holes": {"bar": "missed, with an error in a change of 0.63 eV, where 0.5 was allowed and predicting no change gives 1.03", "least_change_taken_as_resolved": "0.65 eV"}}, "failed": {"barrier for electrons": "an error in a change of 1.63 eV, against a bar of 0.50 and 1.60 for predicting no change"}}, "known_limit": "Against 12 measured cases on GaN and SiC, ten of this method's conduction edges were within about 0.8 eV, as often high as low. MgO's was about 3 eV too low, and that of an oxide of Al and Ti 1.5 eV too high. So a change in the barrier for electrons between insulators was no better than predicting none.", "caveats": ["By our own rule, a cell is partly crystallised if its cations' strongest Bragg peak is over half a perfect crystal's. Glassy ones have 0.15 to 0.4 of it, and some lie between.", "The hybrid's gaps of these glasses can miss those of real films by about 2 eV either way. Silica's is 9.9 eV against a measured 8.9 (Afanas'ev and Stesmans, 2000), and MgO's barriers on GaN are 2.3 eV for holes and 0.1 for electrons, against a measured 1.2 and 2.8 (Supardan and colleagues, 2019)."], "why_null": "On GaN, this method put the conduction edge about 3 eV too low for MgO, and 1.5 eV too high for an oxide of Al and Ti, so it gives no barrier for electrons for insulators like those.", "against_photoemission": "This very pair wasn't compared. In the check's Al₂O₃ on 4H-SiC, the insulator's conduction edge over the channel's valence edge is 0.82 eV below one group's measured value, and the barrier for holes is 0.71 eV above one group's measured value. In the check's Al₂Hf₂O₇ on 4H-SiC, the insulator's conduction edge over the channel's valence edge is 0.24 eV below one group's measured value, and the barrier for holes is 1.01 eV above one group's measured value. Nitrogen moves the valence edge, and this design may miss by another amount.", "quench_ps": 13.8, "partly_crystallised": false, "strongest_bragg_peak_of_the_cations": 0.35, "barriers_ev": {"electrons": null, "holes": 1.762}, "r2scan_gap_at_one_k_point_ev": 2.861, "largest_force_left_ev_angstrom": 0.114, "structure_from_learned_potential": {"lattice_angstrom": [[9.228, 5.328, 0.0], [-9.228, 5.328, 0.0], [0.0, 0.0, 44.808]], "sites_fractional": [["Si", 0.0002, 0.5036, 0.6119], ["Si", 0.1682, 0.836, 0.6114], ["Si", 0.9962, 0.9984, 0.6119], ["Si", 0.1677, 0.3358, 0.6118], ["Si", 0.3312, 0.6713, 0.6112], ["Si", 0.3348, 0.1687, 0.6116], ["Si", 0.4965, 0.5001, 0.6118], ["Si", 0.6674, 0.8364, 0.6115], ["Si", 0.498, 0.0026, 0.6106], ["Si", 0.6643, 0.3352, 0.6112], ["Si", 0.8312, 0.6704, 0.6113], ["Si", 0.8332, 0.1696, 0.6118], ["C", 0.1654, 0.6685, 0.5971], ["C", 0.3326, 0.002, 0.597], ["C", 0.1658, 0.1674, 0.5986], ["C", 0.3324, 0.5033, 0.598], ["C", 0.5001, 0.836, 0.5979], ["C", 0.4996, 0.3364, 0.5972], ["C", 0.6636, 0.6676, 0.5979], ["C", 0.832, 0.0023, 0.5974], ["C", 0.6661, 0.169, 0.5978], ["C", 0.8321, 0.5021, 0.5983], ["C", 0.0001, 0.8343, 0.5978], ["C", 0.0006, 0.336, 0.5982], ["Si", 0.1663, 0.6667, 0.5552], ["Si", 0.333, 0.0003, 0.5551], ["Si", 0.1663, 0.1666, 0.5558], ["Si", 0.3331, 0.5005, 0.5554], ["Si", 0.5001, 0.8338, 0.5553], ["Si", 0.5, 0.334, 0.5552], ["Si", 0.666, 0.6666, 0.5554], ["Si", 0.833, 0.0004, 0.5553], ["Si", 0.6665, 0.167, 0.5553], ["Si", 0.8331, 0.5004, 0.5555], ["Si", 0.0001, 0.8335, 0.5554], ["Si", 0.0003, 0.3337, 0.5556], ["C", 0.1667, 0.5, 0.5415], ["C", 0.3333, 0.8333, 0.5415], ["C", 0.1667, 1.0, 0.5415], ["C", 0.3333, 0.3333, 0.5415], ["C", 0.5, 0.6667, 0.5415], ["C", 0.5, 0.1667, 0.5415], ["C", 0.6667, 0.5, 0.5415], ["C", 0.8333, 0.8333, 0.5415], ["C", 0.6667, 1.0, 0.5415], ["C", 0.8333, 0.3333, 0.5415], ["C", 0.0, 0.6667, 0.5415], ["C", 0.0, 0.1667, 0.5415], ["Si", 0.1667, 0.5, 0.4992], ["Si", 0.3333, 0.8333, 0.4992], ["Si", 0.1667, 1.0, 0.4992], ["Si", 0.3333, 0.3333, 0.4992], ["Si", 0.5, 0.6667, 0.4992], ["Si", 0.5, 0.1667, 0.4992], ["Si", 0.6667, 0.5, 0.4992], ["Si", 0.8333, 0.8333, 0.4992], ["Si", 0.6667, 1.0, 0.4992], ["Si", 0.8333, 0.3333, 0.4992], ["Si", 0.0, 0.6667, 0.4992], ["Si", 0.0, 0.1667, 0.4992], ["C", 0.1667, 0.6667, 0.4851], ["C", 0.3333, 0.0, 0.4851], ["C", 0.1667, 0.1667, 0.4851], ["C", 0.3333, 0.5, 0.4851], ["C", 0.5, 0.8333, 0.4851], ["C", 0.5, 0.3333, 0.4851], ["C", 0.6667, 0.6667, 0.4851], ["C", 0.8333, 0.0, 0.4851], ["C", 0.6667, 0.1667, 0.4851], ["C", 0.8333, 0.5, 0.4851], ["C", 0.0, 0.8333, 0.4851], ["C", 0.0, 0.3333, 0.4851], ["Si", 0.1667, 0.6667, 0.443], ["Si", 0.3333, 0.0, 0.443], ["Si", 0.1667, 0.1667, 0.443], ["Si", 0.3333, 0.5, 0.443], ["Si", 0.5, 0.8333, 0.443], ["Si", 0.5, 0.3333, 0.443], ["Si", 0.6667, 0.6667, 0.443], ["Si", 0.8333, 0.0, 0.443], ["Si", 0.6667, 0.1667, 0.443], ["Si", 0.8333, 0.5, 0.443], ["Si", 0.0, 0.8333, 0.443], ["Si", 0.0, 0.3333, 0.443], ["C", 1.0, 0.5, 0.4291], ["C", 0.1667, 0.8333, 0.4291], ["C", 0.0, 0.0, 0.4291], ["C", 0.1667, 0.3333, 0.4291], ["C", 0.3333, 0.6667, 0.4291], ["C", 0.3333, 0.1667, 0.4291], ["C", 0.5, 0.5, 0.4291], ["C", 0.6667, 0.8333, 0.4291], ["C", 0.5, 1.0, 0.4291], ["C", 0.6667, 0.3333, 0.4291], ["C", 0.8333, 0.6667, 0.4291], ["C", 0.8333, 0.1667, 0.4291], ["Si", 1.0, 0.5, 0.3868], ["Si", 0.1667, 0.8333, 0.3868], ["Si", 0.0, 0.0, 0.3868], ["Si", 0.1667, 0.3333, 0.3868], ["Si", 0.3333, 0.6667, 0.3868], ["Si", 0.3333, 0.1667, 0.3868], ["Si", 0.5, 0.5, 0.3868], ["Si", 0.6667, 0.8333, 0.3868], ["Si", 0.5, 1.0, 0.3868], ["Si", 0.6667, 0.3333, 0.3868], ["Si", 0.8333, 0.6667, 0.3868], ["Si", 0.8333, 0.1667, 0.3868], ["C", 0.1667, 0.6667, 0.3727], ["C", 0.3333, 0.0, 0.3727], ["C", 0.1667, 0.1667, 0.3727], ["C", 0.3333, 0.5, 0.3727], ["C", 0.5, 0.8333, 0.3727], ["C", 0.5, 0.3333, 0.3727], ["C", 0.6667, 0.6667, 0.3727], ["C", 0.8333, 0.0, 0.3727], ["C", 0.6667, 0.1667, 0.3727], ["C", 0.8333, 0.5, 0.3727], ["C", 0.0, 0.8333, 0.3727], ["C", 0.0, 0.3333, 0.3727], ["H", 0.1667, 0.6667, 0.3489], ["H", 0.3333, 0.0, 0.3489], ["H", 0.1667, 0.1667, 0.3489], ["H", 0.3333, 0.5, 0.3489], ["H", 0.5, 0.8333, 0.3489], ["H", 0.5, 0.3333, 0.3489], ["H", 0.6667, 0.6667, 0.3489], ["H", 0.8333, 0.0, 0.3489], ["H", 0.6667, 0.1667, 0.3489], ["H", 0.8333, 0.5, 0.3489], ["H", 0.0, 0.8333, 0.3489], ["H", 0.0, 0.3333, 0.3489], ["Si", 0.9977, 0.4969, 0.0007], ["Si", 0.1669, 0.8325, 0.9999], ["Si", 0.0084, 0.005, 0.9994], ["Si", 0.1698, 0.3318, 0.9997], ["Si", 0.335, 0.6691, 0.9995], ["Si", 0.3341, 0.1611, 0.9987], ["Si", 0.5042, 0.4992, 0.0001], ["Si", 0.6713, 0.8331, 0.9989], ["Si", 0.5019, 0.9981, 0.9994], ["Si", 0.6645, 0.3318, 0.0017], ["Si", 0.8329, 0.6669, 0.9994], ["Si", 0.8373, 0.1717, 0.0016], ["C", 0.166, 0.6654, 0.0135], ["C", 0.3351, 0.9972, 0.0138], ["C", 0.1715, 0.1676, 0.0138], ["C", 0.3357, 0.5006, 0.0127], ["C", 0.5036, 0.8335, 0.0134], ["C", 0.4979, 0.3302, 0.0139], ["C", 0.6671, 0.6667, 0.0142], ["C", 0.8382, 0.0024, 0.013], ["C", 0.6668, 0.1659, 0.0144], ["C", 0.8322, 0.499, 0.0146], ["C", 0.0014, 0.8352, 0.0134], ["C", 0.0049, 0.3346, 0.0145], ["Si", 0.1665, 0.6667, 0.056], ["Si", 0.3336, 0.9995, 0.056], ["Si", 0.1675, 0.1666, 0.0561], ["Si", 0.3339, 0.5003, 0.0558], ["Si", 0.5007, 0.8333, 0.0558], ["Si", 0.4993, 0.3326, 0.0563], ["Si", 0.6666, 0.6668, 0.0561], ["Si", 0.8343, 0.0001, 0.0559], ["Si", 0.6663, 0.1663, 0.0565], ["Si", 0.833, 0.5, 0.0564], ["Si", 0.0002, 0.8338, 0.0559], ["Si", 0.0011, 0.3337, 0.0565], ["C", 0.1667, 0.5, 0.0701], ["C", 0.3333, 0.8333, 0.0701], ["C", 0.1667, 1.0, 0.0701], ["C", 0.3333, 0.3333, 0.0701], ["C", 0.5, 0.6667, 0.0701], ["C", 0.5, 0.1667, 0.0701], ["C", 0.6667, 0.5, 0.0701], ["C", 0.8333, 0.8333, 0.0701], ["C", 0.6667, 1.0, 0.0701], ["C", 0.8333, 0.3333, 0.0701], ["C", 0.0, 0.6667, 0.0701], ["C", 0.0, 0.1667, 0.0701], ["Si", 0.1667, 0.5, 0.1124], ["Si", 0.3333, 0.8333, 0.1124], ["Si", 0.1667, 1.0, 0.1124], ["Si", 0.3333, 0.3333, 0.1124], ["Si", 0.5, 0.6667, 0.1124], ["Si", 0.5, 0.1667, 0.1124], ["Si", 0.6667, 0.5, 0.1124], ["Si", 0.8333, 0.8333, 0.1124], ["Si", 0.6667, 1.0, 0.1124], ["Si", 0.8333, 0.3333, 0.1124], ["Si", 0.0, 0.6667, 0.1124], ["Si", 0.0, 0.1667, 0.1124], ["C", 0.1667, 0.6667, 0.1265], ["C", 0.3333, 0.0, 0.1265], ["C", 0.1667, 0.1667, 0.1265], ["C", 0.3333, 0.5, 0.1265], ["C", 0.5, 0.8333, 0.1265], ["C", 0.5, 0.3333, 0.1265], ["C", 0.6667, 0.6667, 0.1265], ["C", 0.8333, 0.0, 0.1265], ["C", 0.6667, 0.1667, 0.1265], ["C", 0.8333, 0.5, 0.1265], ["C", 0.0, 0.8333, 0.1265], ["C", 0.0, 0.3333, 0.1265], ["Si", 0.1667, 0.6667, 0.1686], ["Si", 0.3333, 0.0, 0.1686], ["Si", 0.1667, 0.1667, 0.1686], ["Si", 0.3333, 0.5, 0.1686], ["Si", 0.5, 0.8333, 0.1686], ["Si", 0.5, 0.3333, 0.1686], ["Si", 0.6667, 0.6667, 0.1686], ["Si", 0.8333, 0.0, 0.1686], ["Si", 0.6667, 0.1667, 0.1686], ["Si", 0.8333, 0.5, 0.1686], ["Si", 0.0, 0.8333, 0.1686], ["Si", 0.0, 0.3333, 0.1686], ["C", 1.0, 0.5, 0.1825], ["C", 0.1667, 0.8333, 0.1825], ["C", 0.0, 0.0, 0.1825], ["C", 0.1667, 0.3333, 0.1825], ["C", 0.3333, 0.6667, 0.1825], ["C", 0.3333, 0.1667, 0.1825], ["C", 0.5, 0.5, 0.1825], ["C", 0.6667, 0.8333, 0.1825], ["C", 0.5, 1.0, 0.1825], ["C", 0.6667, 0.3333, 0.1825], ["C", 0.8333, 0.6667, 0.1825], ["C", 0.8333, 0.1667, 0.1825], ["Si", 1.0, 0.5, 0.2248], ["Si", 0.1667, 0.8333, 0.2248], ["Si", 0.0, 0.0, 0.2248], ["Si", 0.1667, 0.3333, 0.2248], ["Si", 0.3333, 0.6667, 0.2248], ["Si", 0.3333, 0.1667, 0.2248], ["Si", 0.5, 0.5, 0.2248], ["Si", 0.6667, 0.8333, 0.2248], ["Si", 0.5, 1.0, 0.2248], ["Si", 0.6667, 0.3333, 0.2248], ["Si", 0.8333, 0.6667, 0.2248], ["Si", 0.8333, 0.1667, 0.2248], ["C", 0.1667, 0.6667, 0.2388], ["C", 0.3333, 0.0, 0.2388], ["C", 0.1667, 0.1667, 0.2388], ["C", 0.3333, 0.5, 0.2388], ["C", 0.5, 0.8333, 0.2388], ["C", 0.5, 0.3333, 0.2388], ["C", 0.6667, 0.6667, 0.2388], ["C", 0.8333, 0.0, 0.2388], ["C", 0.6667, 0.1667, 0.2388], ["C", 0.8333, 0.5, 0.2388], ["C", 0.0, 0.8333, 0.2388], ["C", 0.0, 0.3333, 0.2388], ["H", 0.1667, 0.6667, 0.2627], ["H", 0.3333, 0.0, 0.2627], ["H", 0.1667, 0.1667, 0.2627], ["H", 0.3333, 0.5, 0.2627], ["H", 0.5, 0.8333, 0.2627], ["H", 0.5, 0.3333, 0.2627], ["H", 0.6667, 0.6667, 0.2627], ["H", 0.8333, 0.0, 0.2627], ["H", 0.6667, 0.1667, 0.2627], ["H", 0.8333, 0.5, 0.2627], ["H", 0.0, 0.8333, 0.2627], ["H", 0.0, 0.3333, 0.2627], ["N", 0.7958, 0.1132, 0.8639], ["O", 0.1764, 0.3268, 0.9626], ["O", 0.9287, 0.2674, 0.804], ["O", 0.0315, 0.3198, 0.9143], ["O", 0.6399, 0.1623, 0.6952], ["O", 0.9525, 0.8223, 0.6987], ["O", 0.501, 0.0008, 0.8602], ["Al", 0.2099, 0.3681, 0.8413], ["Al", 0.7108, 0.4617, 0.8864], ["O", 0.4375, 0.6466, 0.7553], ["Al", 0.8684, 0.1776, 0.9002], ["O", 0.8075, 0.464, 0.9208], ["Al", 0.0783, 0.1862, 0.9347], ["O", 0.9566, 0.8895, 0.8508], ["N", 0.3331, 0.5226, 0.7017], ["O", 0.834, 0.1749, 0.6485], ["Al", 0.3329, 0.9603, 0.8462], ["Mg", 0.0073, 0.1633, 0.6718], ["Mg", 0.5123, 0.5457, 0.728], ["Mg", 0.6719, 0.8696, 0.7644], ["Mg", 0.0709, 0.2006, 0.7911], ["Al", 0.3526, 0.2273, 0.8832], ["Al", 0.1452, 0.4996, 0.8953], ["Mg", 0.9974, 0.0131, 0.7233], ["O", 0.2714, 0.6738, 0.8033], ["Mg", 0.8523, 0.959, 0.8739], ["O", 0.7609, 0.3256, 0.8509], ["Mg", 0.8338, 0.1759, 0.7307], ["O", 0.8838, 0.6133, 0.8714], ["O", 0.0013, 0.6976, 0.7462], ["O", 0.6581, 0.3306, 0.6486], ["O", 0.3629, 0.018, 0.6957], ["O", 0.8261, 0.6789, 0.648], ["O", 0.179, 0.8322, 0.648], ["Al", 0.4003, 0.8463, 0.7883], ["Mg", 0.1633, 0.5075, 0.6736], ["Al", 0.6744, 0.5125, 0.9432], ["Mg", 0.3477, 0.5104, 0.9454], ["Al", 0.1899, 0.9926, 0.9352], ["O", 0.1753, 0.7963, 0.8546], ["O", 0.3271, 0.5581, 0.9048], ["O", 0.4748, 0.8405, 0.6946], ["Mg", 0.143, 0.3402, 0.7264], ["N", 0.2843, 0.3961, 0.802], ["O", 0.7166, 0.1774, 0.9167], ["Al", 0.6377, 0.3461, 0.7573], ["Al", 0.3646, 0.7043, 0.7236], ["O", 0.2065, 0.1611, 0.9124], ["Al", 0.2848, 0.5441, 0.7815], ["N", 0.8256, 0.6649, 0.962], ["N", 0.5406, 0.2682, 0.8915], ["O", 0.4862, 0.4952, 0.6491], ["O", 0.5995, 0.3422, 0.7961], ["Al", 0.5023, 0.178, 0.671], ["Mg", 0.829, 0.3421, 0.6744], ["Al", 0.3143, 0.1426, 0.7152], ["O", 0.8408, 0.0045, 0.6948], ["O", 0.6889, 0.8462, 0.9622], ["O", 0.9204, 0.5211, 0.8065], ["O", 0.3259, 0.9756, 0.9158], ["Mg", 0.7841, 0.7056, 0.8525], ["N", 0.0946, 0.4427, 0.8557], ["O", 0.6515, 0.5091, 0.8418], ["Mg", 0.4679, 0.4031, 0.8193], ["Mg", 0.4985, 0.6736, 0.6724], ["O", 0.6697, 0.836, 0.6488], ["Al", 0.9466, 0.406, 0.7813], ["O", 0.2778, 0.0912, 0.8537], ["O", 0.6581, 0.3295, 0.9638], ["Mg", 0.8618, 0.8486, 0.94], ["Mg", 0.4909, 0.1493, 0.9345], ["O", 0.9982, 0.1671, 0.7501], ["Al", 0.1785, 0.8208, 0.7312], ["O", 0.3301, 0.6835, 0.6482], ["O", 0.8116, 0.3499, 0.7528], ["Mg", 0.6719, 0.0066, 0.675], ["Mg", 0.6863, 0.0103, 0.9452], ["Al", 0.8288, 0.8452, 0.674], ["O", 0.3341, 0.671, 0.963], ["O", 0.0014, 0.509, 0.6486], ["O", 0.1204, 0.0277, 0.7971], ["O", 0.3548, 0.18, 0.6476], ["O", 0.1133, 0.4782, 0.7594], ["O", 0.836, 0.1896, 0.9649], ["Al", 0.822, 0.6785, 0.7253], ["Mg", 0.1106, 0.6173, 0.8315], ["O", 0.3623, 0.3817, 0.8621], ["Mg", 0.3041, 0.8009, 0.9353], ["O", 0.9766, 0.4814, 0.9643], ["O", 0.183, 0.7103, 0.6993], ["O", 0.3574, 0.9674, 0.807], ["O", 0.6518, 0.0168, 0.743], ["Al", 0.7429, 0.4321, 0.8227], ["O", 0.0758, 0.182, 0.8398], ["O", 0.4731, 0.316, 0.6939], ["O", 0.6362, 0.5593, 0.9071], ["O", 0.5101, 0.9983, 0.9624], ["O", 0.671, 0.6754, 0.6971], ["O", 0.1635, 0.8301, 0.9629], ["O", 0.1762, 0.3406, 0.6492], ["O", 0.976, 0.9872, 0.6478], ["O", 0.9885, 0.3523, 0.7011], ["Al", 0.1071, 0.0371, 0.8363], ["O", 0.1217, 0.6479, 0.9088], ["O", 0.8893, 0.038, 0.9169], ["O", 0.0319, 0.0219, 0.9615], ["O", 0.33, 0.14, 0.9624], ["O", 0.5104, 0.4923, 0.9629], ["O", 0.4697, 0.1775, 0.7451], ["O", 0.179, 0.9877, 0.7408], ["Al", 0.6323, 0.1707, 0.8749], ["Mg", 0.6648, 0.5027, 0.6746], ["Mg", 0.6157, 0.9212, 0.8422], ["Al", 0.8191, 0.336, 0.945], ["Al", 0.3265, 0.3454, 0.6765], ["Mg", 0.9874, 0.65, 0.9413], ["O", 0.4895, 0.0035, 0.6479], ["N", 0.3513, 0.8512, 0.7475], ["Al", 0.0545, 0.7464, 0.8852], ["Mg", 0.9981, 0.6931, 0.6723], ["O", 0.0261, 0.8439, 0.9149], ["Mg", 0.9718, 0.5093, 0.726], ["Mg", 0.4995, 0.5886, 0.8828], ["Mg", 0.0025, 0.8552, 0.7723], ["O", 0.666, 0.5137, 0.7438], ["O", 0.6562, 0.7823, 0.8649], ["O", 0.5713, 0.8757, 0.8005], ["Al", 0.5073, 0.0235, 0.7259], ["Al", 0.9128, 0.2815, 0.8427], ["N", 0.1869, 0.1988, 0.7012], ["Al", 0.3313, 0.8493, 0.671], ["O", 0.8294, 0.8239, 0.752], ["O", 0.8424, 0.53, 0.6972], ["Mg", 0.313, 0.0696, 0.7776]]}, "structure_after_r2scan": {"lattice_angstrom": [[9.228, 5.328, 0.0], [-9.228, 5.328, 0.0], [0.0, 0.0, 44.808]], "sites_fractional": [["Si", 0.9991, 0.5014, 0.6121], ["Si", 0.1671, 0.834, 0.6116], ["Si", 0.9952, 0.9961, 0.6122], ["Si", 0.1668, 0.3336, 0.6121], ["Si", 0.3301, 0.6691, 0.6114], ["Si", 0.3338, 0.1666, 0.6119], ["Si", 0.4955, 0.4977, 0.6121], ["Si", 0.6663, 0.834, 0.6116], ["Si", 0.4968, 0.0004, 0.6108], ["Si", 0.6633, 0.3328, 0.6114], ["Si", 0.8302, 0.6681, 0.6116], ["Si", 0.8322, 0.1673, 0.6121], ["C", 0.1644, 0.6666, 0.5972], ["C", 0.3316, 0.0001, 0.5972], ["C", 0.1647, 0.1652, 0.5988], ["C", 0.3314, 0.5012, 0.5982], ["C", 0.4992, 0.834, 0.598], ["C", 0.4987, 0.3342, 0.5974], ["C", 0.6627, 0.6655, 0.598], ["C", 0.8312, 0.0002, 0.5975], ["C", 0.665, 0.1667, 0.5979], ["C", 0.8311, 0.5, 0.5984], ["C", 0.9991, 0.8324, 0.5979], ["C", 0.9998, 0.3339, 0.5984], ["Si", 0.1662, 0.6665, 0.5554], ["Si", 0.3329, 0.0001, 0.5554], ["Si", 0.1662, 0.1663, 0.5561], ["Si", 0.333, 0.5004, 0.5557], ["Si", 0.5001, 0.8336, 0.5556], ["Si", 0.5, 0.3339, 0.5555], ["Si", 0.6658, 0.6664, 0.5557], ["Si", 0.8329, 0.0002, 0.5556], ["Si", 0.6664, 0.1667, 0.5556], ["Si", 0.833, 0.5002, 0.5558], ["Si", 0.0002, 0.8333, 0.5557], ["Si", 0.0002, 0.3336, 0.5559], ["C", 0.1667, 0.5, 0.5415], ["C", 0.3333, 0.8333, 0.5415], ["C", 0.1667, 1.0, 0.5415], ["C", 0.3333, 0.3333, 0.5415], ["C", 0.5, 0.6667, 0.5415], ["C", 0.5, 0.1667, 0.5415], ["C", 0.6667, 0.5, 0.5415], ["C", 0.8333, 0.8333, 0.5415], ["C", 0.6667, 1.0, 0.5415], ["C", 0.8333, 0.3333, 0.5415], ["C", 0.0, 0.6667, 0.5415], ["C", 0.0, 0.1667, 0.5415], ["Si", 0.1667, 0.5, 0.4992], ["Si", 0.3333, 0.8333, 0.4992], ["Si", 0.1667, 1.0, 0.4992], ["Si", 0.3333, 0.3333, 0.4992], ["Si", 0.5, 0.6667, 0.4992], ["Si", 0.5, 0.1667, 0.4992], ["Si", 0.6667, 0.5, 0.4992], ["Si", 0.8333, 0.8333, 0.4992], ["Si", 0.6667, 1.0, 0.4992], ["Si", 0.8333, 0.3333, 0.4992], ["Si", 0.0, 0.6667, 0.4992], ["Si", 0.0, 0.1667, 0.4992], ["C", 0.1667, 0.6667, 0.4851], ["C", 0.3333, 0.0, 0.4851], ["C", 0.1667, 0.1667, 0.4851], ["C", 0.3333, 0.5, 0.4851], ["C", 0.5, 0.8333, 0.4851], ["C", 0.5, 0.3333, 0.4851], ["C", 0.6667, 0.6667, 0.4851], ["C", 0.8333, 0.0, 0.4851], ["C", 0.6667, 0.1667, 0.4851], ["C", 0.8333, 0.5, 0.4851], ["C", 0.0, 0.8333, 0.4851], ["C", 0.0, 0.3333, 0.4851], ["Si", 0.1667, 0.6667, 0.443], ["Si", 0.3333, 0.0, 0.443], ["Si", 0.1667, 0.1667, 0.443], ["Si", 0.3333, 0.5, 0.443], ["Si", 0.5, 0.8333, 0.443], ["Si", 0.5, 0.3333, 0.443], ["Si", 0.6667, 0.6667, 0.443], ["Si", 0.8333, 0.0, 0.443], ["Si", 0.6667, 0.1667, 0.443], ["Si", 0.8333, 0.5, 0.443], ["Si", 0.0, 0.8333, 0.443], ["Si", 0.0, 0.3333, 0.443], ["C", 1.0, 0.5, 0.4291], ["C", 0.1667, 0.8333, 0.4291], ["C", 0.0, 0.0, 0.4291], ["C", 0.1667, 0.3333, 0.4291], ["C", 0.3333, 0.6667, 0.4291], ["C", 0.3333, 0.1667, 0.4291], ["C", 0.5, 0.5, 0.4291], ["C", 0.6667, 0.8333, 0.4291], ["C", 0.5, 1.0, 0.4291], ["C", 0.6667, 0.3333, 0.4291], ["C", 0.8333, 0.6667, 0.4291], ["C", 0.8333, 0.1667, 0.4291], ["Si", 1.0, 0.5, 0.3868], ["Si", 0.1667, 0.8333, 0.3868], ["Si", 0.0, 0.0, 0.3868], ["Si", 0.1667, 0.3333, 0.3868], ["Si", 0.3333, 0.6667, 0.3868], ["Si", 0.3333, 0.1667, 0.3868], ["Si", 0.5, 0.5, 0.3868], ["Si", 0.6667, 0.8333, 0.3868], ["Si", 0.5, 1.0, 0.3868], ["Si", 0.6667, 0.3333, 0.3868], ["Si", 0.8333, 0.6667, 0.3868], ["Si", 0.8333, 0.1667, 0.3868], ["C", 0.1667, 0.6667, 0.3727], ["C", 0.3333, 0.0, 0.3727], ["C", 0.1667, 0.1667, 0.3727], ["C", 0.3333, 0.5, 0.3727], ["C", 0.5, 0.8333, 0.3727], ["C", 0.5, 0.3333, 0.3727], ["C", 0.6667, 0.6667, 0.3727], ["C", 0.8333, 0.0, 0.3727], ["C", 0.6667, 0.1667, 0.3727], ["C", 0.8333, 0.5, 0.3727], ["C", 0.0, 0.8333, 0.3727], ["C", 0.0, 0.3333, 0.3727], ["H", 0.1667, 0.6667, 0.3489], ["H", 0.3333, 0.0, 0.3489], ["H", 0.1667, 0.1667, 0.3489], ["H", 0.3333, 0.5, 0.3489], ["H", 0.5, 0.8333, 0.3489], ["H", 0.5, 0.3333, 0.3489], ["H", 0.6667, 0.6667, 0.3489], ["H", 0.8333, 0.0, 0.3489], ["H", 0.6667, 0.1667, 0.3489], ["H", 0.8333, 0.5, 0.3489], ["H", 0.0, 0.8333, 0.3489], ["H", 0.0, 0.3333, 0.3489], ["Si", 0.9974, 0.4959, 0.0007], ["Si", 0.1662, 0.8317, 0.9999], ["Si", 0.0075, 0.004, 0.9995], ["Si", 0.1689, 0.3305, 0.9997], ["Si", 0.3342, 0.6679, 0.9994], ["Si", 0.3336, 0.1606, 0.9987], ["Si", 0.5039, 0.4984, 0.9999], ["Si", 0.67, 0.8321, 0.9989], ["Si", 0.5011, 0.9974, 0.9994], ["Si", 0.6645, 0.3314, 0.0017], ["Si", 0.8321, 0.6658, 0.9992], ["Si", 0.8365, 0.171, 0.0016], ["C", 0.1655, 0.6646, 0.0134], ["C", 0.3344, 0.9966, 0.0137], ["C", 0.1708, 0.1667, 0.0139], ["C", 0.3352, 0.4995, 0.0126], ["C", 0.5025, 0.8326, 0.0134], ["C", 0.4979, 0.3297, 0.0138], ["C", 0.6666, 0.6661, 0.0141], ["C", 0.8372, 0.0016, 0.0129], ["C", 0.6663, 0.1653, 0.0144], ["C", 0.8323, 0.4985, 0.0146], ["C", 0.0007, 0.8342, 0.0134], ["C", 0.0043, 0.3336, 0.0145], ["Si", 0.1664, 0.6665, 0.0558], ["Si", 0.3336, 0.9994, 0.0558], ["Si", 0.1675, 0.1665, 0.056], ["Si", 0.3338, 0.5001, 0.0556], ["Si", 0.5006, 0.8332, 0.0557], ["Si", 0.4992, 0.3325, 0.056], ["Si", 0.6664, 0.6667, 0.0559], ["Si", 0.8343, 0.0001, 0.0557], ["Si", 0.6661, 0.1662, 0.0563], ["Si", 0.833, 0.5, 0.0562], ["Si", 0.0001, 0.8338, 0.0557], ["Si", 0.0011, 0.3336, 0.0564], ["C", 0.1667, 0.5, 0.0701], ["C", 0.3333, 0.8333, 0.0701], ["C", 0.1667, 1.0, 0.0701], ["C", 0.3333, 0.3333, 0.0701], ["C", 0.5, 0.6667, 0.0701], ["C", 0.5, 0.1667, 0.0701], ["C", 0.6667, 0.5, 0.0701], ["C", 0.8333, 0.8333, 0.0701], ["C", 0.6667, 1.0, 0.0701], ["C", 0.8333, 0.3333, 0.0701], ["C", 0.0, 0.6667, 0.0701], ["C", 0.0, 0.1667, 0.0701], ["Si", 0.1667, 0.5, 0.1124], ["Si", 0.3333, 0.8333, 0.1124], ["Si", 0.1667, 1.0, 0.1124], ["Si", 0.3333, 0.3333, 0.1124], ["Si", 0.5, 0.6667, 0.1124], ["Si", 0.5, 0.1667, 0.1124], ["Si", 0.6667, 0.5, 0.1124], ["Si", 0.8333, 0.8333, 0.1124], ["Si", 0.6667, 1.0, 0.1124], ["Si", 0.8333, 0.3333, 0.1124], ["Si", 0.0, 0.6667, 0.1124], ["Si", 0.0, 0.1667, 0.1124], ["C", 0.1667, 0.6667, 0.1265], ["C", 0.3333, 0.0, 0.1265], ["C", 0.1667, 0.1667, 0.1265], ["C", 0.3333, 0.5, 0.1265], ["C", 0.5, 0.8333, 0.1265], ["C", 0.5, 0.3333, 0.1265], ["C", 0.6667, 0.6667, 0.1265], ["C", 0.8333, 0.0, 0.1265], ["C", 0.6667, 0.1667, 0.1265], ["C", 0.8333, 0.5, 0.1265], ["C", 0.0, 0.8333, 0.1265], ["C", 0.0, 0.3333, 0.1265], ["Si", 0.1667, 0.6667, 0.1686], ["Si", 0.3333, 0.0, 0.1686], ["Si", 0.1667, 0.1667, 0.1686], ["Si", 0.3333, 0.5, 0.1686], ["Si", 0.5, 0.8333, 0.1686], ["Si", 0.5, 0.3333, 0.1686], ["Si", 0.6667, 0.6667, 0.1686], ["Si", 0.8333, 0.0, 0.1686], ["Si", 0.6667, 0.1667, 0.1686], ["Si", 0.8333, 0.5, 0.1686], ["Si", 0.0, 0.8333, 0.1686], ["Si", 0.0, 0.3333, 0.1686], ["C", 1.0, 0.5, 0.1825], ["C", 0.1667, 0.8333, 0.1825], ["C", 0.0, 0.0, 0.1825], ["C", 0.1667, 0.3333, 0.1825], ["C", 0.3333, 0.6667, 0.1825], ["C", 0.3333, 0.1667, 0.1825], ["C", 0.5, 0.5, 0.1825], ["C", 0.6667, 0.8333, 0.1825], ["C", 0.5, 1.0, 0.1825], ["C", 0.6667, 0.3333, 0.1825], ["C", 0.8333, 0.6667, 0.1825], ["C", 0.8333, 0.1667, 0.1825], ["Si", 1.0, 0.5, 0.2248], ["Si", 0.1667, 0.8333, 0.2248], ["Si", 0.0, 0.0, 0.2248], ["Si", 0.1667, 0.3333, 0.2248], ["Si", 0.3333, 0.6667, 0.2248], ["Si", 0.3333, 0.1667, 0.2248], ["Si", 0.5, 0.5, 0.2248], ["Si", 0.6667, 0.8333, 0.2248], ["Si", 0.5, 1.0, 0.2248], ["Si", 0.6667, 0.3333, 0.2248], ["Si", 0.8333, 0.6667, 0.2248], ["Si", 0.8333, 0.1667, 0.2248], ["C", 0.1667, 0.6667, 0.2388], ["C", 0.3333, 0.0, 0.2388], ["C", 0.1667, 0.1667, 0.2388], ["C", 0.3333, 0.5, 0.2388], ["C", 0.5, 0.8333, 0.2388], ["C", 0.5, 0.3333, 0.2388], ["C", 0.6667, 0.6667, 0.2388], ["C", 0.8333, 0.0, 0.2388], ["C", 0.6667, 0.1667, 0.2388], ["C", 0.8333, 0.5, 0.2388], ["C", 0.0, 0.8333, 0.2388], ["C", 0.0, 0.3333, 0.2388], ["H", 0.1667, 0.6667, 0.2627], ["H", 0.3333, 0.0, 0.2627], ["H", 0.1667, 0.1667, 0.2627], ["H", 0.3333, 0.5, 0.2627], ["H", 0.5, 0.8333, 0.2627], ["H", 0.5, 0.3333, 0.2627], ["H", 0.6667, 0.6667, 0.2627], ["H", 0.8333, 0.0, 0.2627], ["H", 0.6667, 0.1667, 0.2627], ["H", 0.8333, 0.5, 0.2627], ["H", 0.0, 0.8333, 0.2627], ["H", 0.0, 0.3333, 0.2627], ["N", 0.795, 0.1117, 0.864], ["O", 0.1753, 0.325, 0.9626], ["O", 0.9275, 0.2644, 0.8039], ["O", 0.0312, 0.3185, 0.9143], ["O", 0.6379, 0.1577, 0.6953], ["O", 0.9498, 0.817, 0.6987], ["O", 0.4996, 0.9972, 0.8605], ["Al", 0.209, 0.3651, 0.841], ["Al", 0.7094, 0.4596, 0.8862], ["O", 0.4365, 0.643, 0.7552], ["Al", 0.8683, 0.1766, 0.9001], ["O", 0.8061, 0.4621, 0.9206], ["Al", 0.0779, 0.1846, 0.9346], ["O", 0.9552, 0.8875, 0.8506], ["N", 0.3309, 0.5184, 0.7017], ["O", 0.8323, 0.1707, 0.6487], ["Al", 0.332, 0.9573, 0.8462], ["Mg", 0.0053, 0.1594, 0.6719], ["Mg", 0.5097, 0.5407, 0.728], ["Mg", 0.6693, 0.8644, 0.764], ["Mg", 0.0693, 0.1968, 0.7911], ["Al", 0.3515, 0.2242, 0.8829], ["Al", 0.145, 0.4977, 0.8951], ["Mg", 0.9951, 0.0078, 0.7235], ["O", 0.2711, 0.6702, 0.8033], ["Mg", 0.852, 0.9583, 0.8737], ["O", 0.7599, 0.3229, 0.8508], ["Mg", 0.8321, 0.1712, 0.7308], ["O", 0.8827, 0.6119, 0.8715], ["O", 0.9994, 0.6928, 0.7461], ["O", 0.6565, 0.3266, 0.6488], ["O", 0.3616, 0.014, 0.6959], ["O", 0.8244, 0.675, 0.6482], ["O", 0.1774, 0.8295, 0.6481], ["Al", 0.4001, 0.8426, 0.7883], ["Mg", 0.1617, 0.5043, 0.6735], ["Al", 0.6731, 0.5112, 0.9429], ["Mg", 0.3463, 0.5082, 0.9452], ["Al", 0.1891, 0.9914, 0.9351], ["O", 0.1744, 0.7932, 0.8546], ["O", 0.3272, 0.5573, 0.9048], ["O", 0.4724, 0.8363, 0.6946], ["Mg", 0.1412, 0.3349, 0.7266], ["N", 0.2831, 0.3919, 0.8017], ["O", 0.7163, 0.1765, 0.9166], ["Al", 0.6364, 0.3414, 0.7571], ["Al", 0.3629, 0.7001, 0.7236], ["O", 0.2059, 0.1594, 0.9123], ["Al", 0.2839, 0.5403, 0.7814], ["N", 0.8246, 0.6627, 0.9619], ["N", 0.5397, 0.2659, 0.8911], ["O", 0.4851, 0.4916, 0.6493], ["O", 0.5985, 0.3379, 0.796], ["Al", 0.5004, 0.1739, 0.671], ["Mg", 0.8275, 0.3379, 0.6743], ["Al", 0.3123, 0.1382, 0.7152], ["O", 0.8386, 0.9997, 0.6949], ["O", 0.688, 0.846, 0.9623], ["O", 0.9188, 0.5177, 0.8064], ["O", 0.3246, 0.9731, 0.916], ["Mg", 0.7832, 0.7032, 0.8522], ["N", 0.0936, 0.4396, 0.8556], ["O", 0.6506, 0.5064, 0.8415], ["Mg", 0.4665, 0.399, 0.8191], ["Mg", 0.4966, 0.6699, 0.6724], ["O", 0.668, 0.8322, 0.649], ["Al", 0.9452, 0.4025, 0.7811], ["O", 0.2768, 0.0884, 0.8534], ["O", 0.6586, 0.3288, 0.9638], ["Mg", 0.8603, 0.8465, 0.9401], ["Mg", 0.4898, 0.1479, 0.9344], ["O", 0.9957, 0.1616, 0.7502], ["Al", 0.1768, 0.8159, 0.7313], ["O", 0.3287, 0.6806, 0.6484], ["O", 0.81, 0.3455, 0.7527], ["Mg", 0.6697, 0.0022, 0.6749], ["Mg", 0.686, 0.0099, 0.9452], ["Al", 0.8269, 0.8408, 0.674], ["O", 0.3328, 0.6685, 0.963], ["O", 0.9995, 0.5053, 0.6488], ["O", 0.1186, 0.023, 0.7969], ["O", 0.3534, 0.1766, 0.6479], ["O", 0.1121, 0.4745, 0.7592], ["O", 0.8352, 0.1887, 0.9649], ["Al", 0.8196, 0.6733, 0.7254], ["Mg", 0.1092, 0.6141, 0.8313], ["O", 0.3612, 0.3788, 0.862], ["Mg", 0.3019, 0.7982, 0.9355], ["O", 0.9761, 0.4802, 0.9642], ["O", 0.1814, 0.7065, 0.6992], ["O", 0.3562, 0.9629, 0.807], ["O", 0.6499, 0.0123, 0.7429], ["Al", 0.7416, 0.4287, 0.8225], ["O", 0.0749, 0.1791, 0.8396], ["O", 0.4718, 0.3116, 0.694], ["O", 0.6356, 0.5587, 0.9068], ["O", 0.5099, 0.9978, 0.9624], ["O", 0.6692, 0.6713, 0.6971], ["O", 0.1617, 0.8285, 0.9629], ["O", 0.1746, 0.3368, 0.6494], ["O", 0.9744, 0.9833, 0.6481], ["O", 0.9872, 0.3478, 0.7011], ["Al", 0.1062, 0.0346, 0.836], ["O", 0.1211, 0.6457, 0.9087], ["O", 0.8881, 0.0363, 0.917], ["O", 0.0305, 0.0199, 0.9616], ["O", 0.3291, 0.1386, 0.9624], ["O", 0.5098, 0.492, 0.9628], ["O", 0.4676, 0.1732, 0.7452], ["O", 0.1771, 0.9826, 0.7408], ["Al", 0.6315, 0.168, 0.8748], ["Mg", 0.6628, 0.4983, 0.6746], ["Mg", 0.6162, 0.9205, 0.8421], ["Al", 0.8191, 0.3352, 0.9449], ["Al", 0.3254, 0.3414, 0.6766], ["Mg", 0.9864, 0.6479, 0.9411], ["O", 0.4879, 0.0002, 0.648], ["N", 0.3494, 0.8465, 0.7476], ["Al", 0.0538, 0.7443, 0.8851], ["Mg", 0.9963, 0.6886, 0.6722], ["O", 0.0253, 0.8424, 0.9148], ["Mg", 0.9703, 0.5047, 0.726], ["Mg", 0.4984, 0.5866, 0.8823], ["Mg", 0.0002, 0.8493, 0.7726], ["O", 0.6634, 0.5088, 0.7437], ["O", 0.6562, 0.7809, 0.8649], ["O", 0.5709, 0.8712, 0.8004], ["Al", 0.5052, 0.0189, 0.726], ["Al", 0.9119, 0.2789, 0.8426], ["N", 0.1849, 0.1941, 0.7012], ["Al", 0.3295, 0.8459, 0.671], ["O", 0.8268, 0.8175, 0.7524], ["O", 0.8404, 0.5254, 0.6973], ["Mg", 0.3111, 0.0644, 0.7776]]}, "definitions": "The barrier for holes is the channel's valence edge less the insulator's, and that for electrons is the insulator's conduction edge less the channel's. By our own rule, the glass's valence edge passes over one filled level for every 20 anions, which in oxides usually puts it 0.2 to 0.7 eV under the highest, and with nitrogen can put it further. Its conduction edge passes over up to as many empty levels that are spread over fewer than ten atoms.", "run_times": ["r²SCAN and HSE06 on the channel's crystal (8 atoms): 8 s on 16 vCPUs (Intel Xeon).", "melt, quench and vibrations of the glass with PET-MAD, 6 runs (127 atoms): 1,495 to 3,050 s each on 4 vCPUs (AMD EPYC, Intel Xeon).", "r²SCAN relaxation of the glass in the DFT code, 6 runs (127 atoms): 108 to 503 s each on 16 vCPUs (Intel Xeon).", "levels of the glass in the DFT code, once with HSE06 and twice with dielectric-dependent PBE0, 6 runs (127 atoms): 316 to 411 s each on 16 vCPUs (Intel Xeon).", "melt and quench of the insulator on the channel with PET-MAD, 10 runs (302 atoms): 860 to 1,791 s each on 16 vCPUs (AMD EPYC, Intel Xeon).", "r²SCAN relaxation of the stack in the DFT code, 10 runs (398 atoms): 168 to 480 s each on 16 vCPUs (Intel Xeon)."]}